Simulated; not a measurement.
{"formula": "SmFeO3", "space_group": "Pnma", "property": "the band gap in LAK, TASK, mTASK or HLE17, semilocal stand-ins for a hybrid", "method": {"name": "a meta-GGA made for gaps, starting from the crystal as relaxed in r²SCAN+U (U = 2.5 eV on Fe)", "program": "VASP 6.6.1", "settings": {"functional": "mTASK"}, "run_in": "mTASK", "in_general": "Each meta-GGA is self-consistent on the ground state's structure and magnetic order, without spin–orbit coupling. Against measured gaps, our mean signed errors for s–p semiconductors and for insulators over 4.5 eV were: TASK +0.1 and −0.5 eV, mTASK +0.4 and +0.5, LAK −0.2 and −2.4, HLE17 −0.3 and −1.7, and r²SCAN −0.6 and −2.5. All were low for oxides with empty d shells, and TASK averaged −0.7 in oxides and fluorides. VASP gives the levels, and our own scripts find the band edges. Any check in GPAW calls Libxc through a wrapper of our own for LAK and HLE17, and makes some of its PAW files afresh.", "caveats": ["Our PAW files hold the 4f electrons of Sm in the core, as those of a trivalent ion, so its 4f moments and levels are left out unless a method treats that shell by name."]}, "values": {"band_gap_in_mTASK_in_eV": 2.97, "excess_of_the_least_direct_gap_over_the_band_gap_in_mTASK_in_eV": 0}, "structure": {"cell": {"a": 5.626, "b": 7.716, "c": 5.384}, "sites": [["Sm", "4c", 0.061, 0.25, 0.5157], ["Fe", "4a", 0, 0, 0], ["O", "4c", 0.4697, 0.25, 0.4024], ["O", "8d", 0.2012, 0.5512, 0.3]], "relaxed_in": "r²SCAN+U (U = 2.5 eV on Fe)", "starting_structure": "a measured one from the Crystallography Open Database"}, "notes_on_the_results": {"notes": ["Band gap in mTASK, by VASP, on the structure and in the magnetic order that r²SCAN+U gave: 2.97 eV, direct, at the zone-boundary point k = (0, 0.5, 0.5). Here k is in the reciprocal axes of the conventional cell.", "Band gap in r²SCAN+U itself, by our DFT code in the ground state: 2.67 eV, direct, at the zone-boundary point k = (0, 0.5, 0.5).", "Moments within atomic spheres in mTASK: Fe 4.01 μB (r²SCAN+U has 3.93)."]}, "run_times": {"this_calculation": ["VASP, mTASK ground state and band-edge search, including its r²SCAN start (20 atoms, 36 k-points, spin-polarised): 44 min on 16 vCPUs (AMD EPYC)."]}}